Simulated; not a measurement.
{"formula": "Rh2CuGe", "space_group": "Fm-3m", "property": "surface energy and work function", "of": {"face": "(1 1 1)", "termination": "half a plane of Cu, with Rh at 0.86 Å beneath it as cut"}, "method": {"name": "r²SCAN on a slab", "program": "dft", "known_error": "In our r²SCAN tests, work functions were 0.2 eV too low on average and up to 0.7 (37 faces of 16 crystals), and five elements' mean surface energies within 21% of measurement; compounds' are untested."}, "notes": ["The surface stress is rough: in our test on one face of a metal, it went from 0.8 to 1.9 N/m with the mesh and the thickness.", "The cut leaves half of one plane on each side, and a face that ends in a whole plane can have very different values.", "The cut breaks 26.3 Rh–Cu (2.57 Å), 19.7 Cu–Ge (2.97 Å), 19.7 Rh–Rh (2.97 Å) and 13.1 Rh–Ge (2.57 Å) bonds per nm², for the two new faces together.", "The slab is bare and stoichiometric. A learned potential (PET-OMat) chose its cut and starting positions, from which r²SCAN relaxed it. A reconstruction may have been missed, and no other thickness was tried."], "structure": {"cell": {"a": 5.932}, "sites": [["Rh", "8c", 0.25, 0.25, 0.25], ["Cu", "4a", 0, 0, 0], ["Ge", "4b", 0.5, 0.5, 0.5]], "relaxed_in": "r²SCAN", "starting_structure": "a calculated one from the Open Quantum Materials Database", "slab": {"atoms": 40, "thickness_A": 17.1, "surface_cell": {"a": 4.19, "b": 7.27, "gamma": 90.0}}}, "values": {"surface_energy_J_per_m2": 2.02, "work_function_eV": 4.55, "tensile_surface_stress_averaged_over_directions_N_per_m": 2.6, "outer_atoms_move_out_from_slab_middle_A": {"Cu": -0.05}}, "ground_state": {"method": "r²SCAN", "program": "dft", "energy_above_hull_meV_per_atom": 0, "magnetic_order": "none"}, "notes_on_the_results": {"notes": ["Another cut of this face gives 2.06 J/m², as the mean of its two sides.", "Another cut of this face gives 2.1 J/m²."]}, "run_times": {"this_property": ["The learned potential PET-OMat, first guess at the structure, which DFT may not use (4 atoms): 8 s on 4 vCPUs (AMD EPYC).", "The learned potential PET-OMat, screening and relaxations of candidate slabs, 3 runs (at most 112 atoms): from 27 s (1 face) to 47 s (7 faces) on 16 vCPUs, summing to 1.7 min.", "r²SCAN relaxation in a fixed cell, 7 runs (cell with vacuum): from 17 s (20 atoms, 81 k-points, 5 steps) to 51 s (40 atoms, 49 k-points, 5 steps) on 16 vCPUs, summing to 3.8 min.", "r²SCAN single point, 8 runs: from 20 s (20 atoms, 169 k-points, cell with vacuum) to 68 s (40 atoms, 100 k-points, cell with vacuum) on 16 vCPUs, summing to 6.2 min.", "r²SCAN single point, 4 runs: from 29 s (4 atoms, 3,211 k-points) to 66 s (8 atoms, 2,200 k-points) on 4 vCPUs, summing to 3.0 min.", "Together these used 3.3 vCPU-hours.", "These runs were for 7 cuts of its faces together."]}}